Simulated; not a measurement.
{"series": "Mg on Zn in ZnO", "what_changes": "the dopant's concentration, and with it the shape of its ordered array", "about": "These values are gathered from the members' own records, and the series may have further members that aren't given here. A pair of members is compared in the methods that have both. The methods disagree on it if two put it in opposite orders, each by more than any stated margin, and it's otherwise too close to tell if one is within that margin. Signs are counted likewise. A percentage is null where the mean size is within the margin. Agreement between methods doesn't show that they're right.", "quantities": [{"quantity": "free electrons for each dopant, with holes negative", "methods_and_checks": ["Plane-wave PAW calculations in VASP 6.6.1 (our patched build) of ordered supercells with the undoped lattice, on r²SCAN's structures (with rVV10 in a layered host), with no spin–orbit coupling. Our own script unfolds their bands onto the host's."], "members": [{"member": "1.39% of the Zn sites (5.9×10²⁰ cm⁻³)", "r²SCAN": 0.0, "TASK": 0.0, "LAK": 0.0}, {"member": "2.78% of the Zn sites (1.2×10²¹ cm⁻³)", "HSE06": 0.0, "r²SCAN": 0.0, "LAK": 0.0}, {"member": "6.25% of the Zn sites (2.6×10²¹ cm⁻³)", "HSE06": 0.0, "r²SCAN": 0.0, "TASK": 0.0, "LAK": 0.0}], "agreement": {"margin": 0.15, "all methods": {"on_each_member's_sign": {"agree": 0, "disagree": 0, "too_close_to_tell": 3}, "on_each_pair's_order": {"agree": 0, "disagree": 0, "too_close_to_tell": 3}}, "LAK against r²SCAN": {"on_each_member's_sign": {"agree": 0, "disagree": 0, "too_close_to_tell": 3}, "on_each_pair's_order": {"agree": 0, "disagree": 0, "too_close_to_tell": 3}, "mean_difference": 0.0, "mean_absolute_difference_as_percent_of_the_mean_size": null, "mean_absolute_difference_in_changes_between_members_as_percent_of_their_mean_size": null}, "TASK against r²SCAN": {"on_each_member's_sign": {"agree": 0, "disagree": 0, "too_close_to_tell": 2}, "on_each_pair's_order": {"agree": 0, "disagree": 0, "too_close_to_tell": 1}, "mean_difference": 0.0, "mean_absolute_difference_as_percent_of_the_mean_size": null, "mean_absolute_difference_in_changes_between_members_as_percent_of_their_mean_size": null}, "HSE06 against r²SCAN": {"on_each_member's_sign": {"agree": 0, "disagree": 0, "too_close_to_tell": 2}, "on_each_pair's_order": {"agree": 0, "disagree": 0, "too_close_to_tell": 1}, "mean_difference": 0.0, "mean_absolute_difference_as_percent_of_the_mean_size": null, "mean_absolute_difference_in_changes_between_members_as_percent_of_their_mean_size": null}}}, {"quantity": "the gap between the cell's own filled and empty bands, at the undoped lattice, in eV", "methods_and_checks": ["Plane-wave PAW calculations in VASP 6.6.1 (our patched build) of ordered supercells with the undoped lattice, on r²SCAN's structures (with rVV10 in a layered host), with no spin–orbit coupling. Our own script unfolds their bands onto the host's. It's over the k-points that were run, and counts the dopant's own bands. It's negative where they overlap, and isn't given where the carriers are clearly free or a band is partly filled."], "members": [{"member": "1.39% of the Zn sites (5.9×10²⁰ cm⁻³)", "r²SCAN": 1.264, "TASK": 2.105, "LAK": 1.494}, {"member": "2.78% of the Zn sites (1.2×10²¹ cm⁻³)", "HSE06": 2.575, "r²SCAN": 1.298, "LAK": 1.527}, {"member": "6.25% of the Zn sites (2.6×10²¹ cm⁻³)", "HSE06": 2.645, "r²SCAN": 1.372, "TASK": 2.23, "LAK": 1.598}], "agreement": {"margin": 0.01, "all methods": {"on_each_member's_sign": {"agree": 3, "disagree": 0}, "on_each_pair's_order": {"agree": 3, "disagree": 0}}, "LAK against r²SCAN": {"on_each_member's_sign": {"agree": 3, "disagree": 0}, "on_each_pair's_order": {"agree": 3, "disagree": 0}, "mean_difference": 0.228, "mean_absolute_difference_as_percent_of_the_mean_size": 17.4, "mean_absolute_difference_in_changes_between_members_as_percent_of_their_mean_size": 3.7}, "TASK against r²SCAN": {"on_each_member's_sign": {"agree": 2, "disagree": 0}, "on_each_pair's_order": {"agree": 1, "disagree": 0}, "mean_difference": 0.849, "mean_absolute_difference_as_percent_of_the_mean_size": 64.5, "mean_absolute_difference_in_changes_between_members_as_percent_of_their_mean_size": 15.7}, "HSE06 against r²SCAN": {"on_each_member's_sign": {"agree": 2, "disagree": 0}, "on_each_pair's_order": {"agree": 1, "disagree": 0}, "mean_difference": 1.27, "mean_absolute_difference_as_percent_of_the_mean_size": 95.5, "mean_absolute_difference_in_changes_between_members_as_percent_of_their_mean_size": 5.4}}}, {"quantity": "the change in the gap between the host's band edges, at the undoped lattice, in eV", "methods_and_checks": ["Plane-wave PAW calculations in VASP 6.6.1 (our patched build) of ordered supercells with the undoped lattice, on r²SCAN's structures (with rVV10 in a layered host), with no spin–orbit coupling. Our own script unfolds their bands onto the host's. None of these functionals has the carriers' dynamical screening, which narrows a real doped crystal's gap, and only the hybrid has part of their exchange. The gap's narrowing by carriers missed our check: for Si in β-Ga₂O₃ and Zn in GaAs, HSE06 gave only about 12% of that inferred from measurements, and the meta-GGAs about 5%. For 11 isovalent dopants in tetrahedral hosts and In₂O₃, HSE06's change of gap, with the lattice free, always had the measured sign, and a median error of 0.02 eV, or 18% (15 to 34% in the meta-GGAs). It missed our check on the differences between one host's dopants. The array's shape matters. For 147 dopants in two shapes of cell, scaled to one concentration, r²SCAN's change of gap differed by a median of 0.012 eV (28% of it), and for one in ten by over 0.04 eV, or more than its own size. The edges are the host's own, at Γ and at Γ, and each is the mean of any states that the dopant splits, at one k-point of the cell. Its own states, a split-off one or another valley may lie further into the gap."], "members": [{"member": "1.39% of the Zn sites (5.9×10²⁰ cm⁻³)", "r²SCAN": 0.034, "TASK": 0.04, "LAK": 0.032}, {"member": "2.78% of the Zn sites (1.2×10²¹ cm⁻³)", "HSE06": 0.062, "r²SCAN": 0.065, "LAK": 0.063}, {"member": "6.25% of the Zn sites (2.6×10²¹ cm⁻³)", "HSE06": 0.131, "r²SCAN": 0.139, "TASK": 0.163, "LAK": 0.134}], "agreement": {"margin": 0.01, "all methods": {"on_each_member's_sign": {"agree": 3, "disagree": 0}, "on_each_pair's_order": {"agree": 3, "disagree": 0}}, "LAK against r²SCAN": {"on_each_member's_sign": {"agree": 3, "disagree": 0}, "on_each_pair's_order": {"agree": 3, "disagree": 0}, "mean_difference": -0.003, "mean_absolute_difference_as_percent_of_the_mean_size": 3.8, "mean_absolute_difference_in_changes_between_members_as_percent_of_their_mean_size": 2.9}, "TASK against r²SCAN": {"on_each_member's_sign": {"agree": 2, "disagree": 0}, "on_each_pair's_order": {"agree": 1, "disagree": 0}, "mean_difference": 0.015, "mean_absolute_difference_as_percent_of_the_mean_size": 17.3, "mean_absolute_difference_in_changes_between_members_as_percent_of_their_mean_size": 17.1}, "HSE06 against r²SCAN": {"on_each_member's_sign": {"agree": 2, "disagree": 0}, "on_each_pair's_order": {"agree": 1, "disagree": 0}, "mean_difference": -0.0055, "mean_absolute_difference_as_percent_of_the_mean_size": 5.4, "mean_absolute_difference_in_changes_between_members_as_percent_of_their_mean_size": 6.8}}}, {"quantity": "the change in the gap once the lattice is free, in eV", "methods_and_checks": ["Plane-wave PAW calculations in VASP 6.6.1 (our patched build) of ordered supercells with the undoped lattice, on r²SCAN's structures (with rVV10 in a layered host), with no spin–orbit coupling. Our own script unfolds their bands onto the host's. None of these functionals has the carriers' dynamical screening, which narrows a real doped crystal's gap, and only the hybrid has part of their exchange. The gap's narrowing by carriers missed our check: for Si in β-Ga₂O₃ and Zn in GaAs, HSE06 gave only about 12% of that inferred from measurements, and the meta-GGAs about 5%. For 11 isovalent dopants in tetrahedral hosts and In₂O₃, HSE06's change of gap, with the lattice free, always had the measured sign, and a median error of 0.02 eV, or 18% (15 to 34% in the meta-GGAs). It missed our check on the differences between one host's dopants. The array's shape matters. For 147 dopants in two shapes of cell, scaled to one concentration, r²SCAN's change of gap differed by a median of 0.012 eV (28% of it), and for one in ten by over 0.04 eV, or more than its own size. The edges are the host's own, at Γ and at Γ, and each is the mean of any states that the dopant splits, at one k-point of the cell. Its own states, a split-off one or another valley may lie further into the gap. To that is added the undoped host's change of gap, in r²SCAN, under the strain that would free the doped cell."], "members": [{"member": "1.39% of the Zn sites (5.9×10²⁰ cm⁻³)", "r²SCAN": 0.034, "TASK": 0.041, "LAK": 0.033}, {"member": "2.78% of the Zn sites (1.2×10²¹ cm⁻³)", "HSE06": 0.063, "r²SCAN": 0.067, "LAK": 0.064}, {"member": "6.25% of the Zn sites (2.6×10²¹ cm⁻³)", "HSE06": 0.135, "r²SCAN": 0.143, "TASK": 0.166, "LAK": 0.137}], "agreement": {"margin": 0.01, "all methods": {"on_each_member's_sign": {"agree": 3, "disagree": 0}, "on_each_pair's_order": {"agree": 3, "disagree": 0}}, "LAK against r²SCAN": {"on_each_member's_sign": {"agree": 3, "disagree": 0}, "on_each_pair's_order": {"agree": 3, "disagree": 0}, "mean_difference": -0.00333, "mean_absolute_difference_as_percent_of_the_mean_size": 4.1, "mean_absolute_difference_in_changes_between_members_as_percent_of_their_mean_size": 4.6}, "TASK against r²SCAN": {"on_each_member's_sign": {"agree": 2, "disagree": 0}, "on_each_pair's_order": {"agree": 1, "disagree": 0}, "mean_difference": 0.015, "mean_absolute_difference_as_percent_of_the_mean_size": 16.9, "mean_absolute_difference_in_changes_between_members_as_percent_of_their_mean_size": 14.7}, "HSE06 against r²SCAN": {"on_each_member's_sign": {"agree": 2, "disagree": 0}, "on_each_pair's_order": {"agree": 1, "disagree": 0}, "mean_difference": -0.006, "mean_absolute_difference_as_percent_of_the_mean_size": 5.7, "mean_absolute_difference_in_changes_between_members_as_percent_of_their_mean_size": 5.3}}}, {"quantity": "the lattice's mean linear strain over the dopants' density, in Å³", "methods_and_checks": ["r²SCAN in VASP 6.6.1 (our patched build): the stress of an ordered supercell, relaxed at the undoped lattice, over the host's stiffness. Against measured lattices, for 17 dopants in Si, Ge, diamond, GaAs, GaSb and two oxides, the median error in the strain over the dopants' density was 0.25 Å³, or 9%, with every sign right, which passed our check. In those oxides, Nb's in SrTiO₃ was 1% too large, and Sn's in In₂O₃ 37% too small. It has no layered host."], "members": [{"member": "1.39% of the Zn sites (5.9×10²⁰ cm⁻³)", "r²SCAN": -0.09}, {"member": "2.78% of the Zn sites (1.2×10²¹ cm⁻³)", "r²SCAN": -0.1}, {"member": "6.25% of the Zn sites (2.6×10²¹ cm⁻³)", "r²SCAN": -0.09}]}]}